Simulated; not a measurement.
{"formula": "Sr5Bi2O2", "space_group": "P4/mmm", "property": "vacancy", "of": {"defect": "O vacancy", "charge": 0}, "method": {"name": "r²SCAN+rVV10 supercell, relaxed in a fixed cell", "program": "dft", "known_error": "In 25 pure metals the vacancy's energy was 0.3 eV from the measured one on average and up to 1.1 eV off, and O's in twelve oxides 0.8 eV and up to 1.9; no alloy or metallic compound was checked, and of magnetic compounds only two oxides, whose O vacancies were 0.3 and 0.9 eV too high."}, "notes": ["It is in a supercell of 72 atoms that repeats every 14.2 Å.", "In the compound the chemical potential of O is at most its element's, and wherever it is lower, the vacancy costs less by as much.", "This functional tends to spread electrons that may really be localised, with a distortion and a deep level, and no starting structure was made to localise a single one.", "Only the neutral defect was calculated, though in a crystal with a gap a charged one may cost less.", "The values leave out spin–orbit coupling.", "The remaining notes are on the crystal's structure and ground state.", "The ground state's two gaps alone don't show whether spin–orbit coupling has inverted the bands.", "Without spin–orbit coupling, the gap in r²SCAN+rVV10 of a compound of Pb, Bi or Po can be far wider than the real one, as it is in PbTe and Bi₂Te₃.", "With spin–orbit coupling a gap in r²SCAN+rVV10 is usually too narrow, unless the bands are inverted, so it needn't be nearer the real one than the gap without."], "structure": {"cell": {"a": 5.063, "c": 10.015}, "sites": [["Sr", "1a", 0, 0, 0], ["Sr", "4i", 0, 0.5, 0.2794], ["Bi", "1c", 0.5, 0.5, 0], ["Bi", "1d", 0.5, 0.5, 0.5], ["O", "2g", 0, 0, 0.2404]], "relaxed_in": "r²SCAN+rVV10", "starting_structure": "a calculated one from the Alexandria database"}, "values": {"formation_energy_with_its_atom_put_in_its_element_eV": 6.16, "the_same_with_no_atom_moved_eV": 6.77, "element_as": "O₂ molecules", "change_of_net_moment_muB": null}, "ground_state": {"method": "r²SCAN+rVV10", "program": "dft", "energy_above_hull_meV_per_atom": 61, "magnetic_order": "none"}, "notes_on_the_results": {"notes": ["Relaxing moves the nearest atoms: 5 Sr by 0.04 to 0.18 Å outwards.", "It has a moment of 0.79 μB. This cell's electrons don't divide between the spins in whole numbers, as a lone defect's would, so its moment is unsure. The crystal's gap in r²SCAN+rVV10 is 0.96 eV, and the vacancy leaves 1.0 electrons in the conduction band or near it. Electrons or holes crowd the band of so small a cell, and an estimate of that, 0.34 eV, has been taken off the energy. Even so, the vacancy's energy can lie 0.5 eV from a lone one's.", "A learned potential (PET-OMat) gave DFT its first guess, and found no other low minimum by pushing the atoms around this vacancy."]}, "run_times": {"this_property": ["The learned potential PET-OMat, relaxations of a supercell with a vacancy (71 atoms, 1 defect position): 25 s on 16 vCPUs (Intel Xeon).", "r²SCAN+rVV10 relaxation in a fixed cell, 3 runs (2×2×2 k-mesh): from 27 s (72 atoms, 4 steps) to 60 s (71 atoms, spin-polarised, 2 steps) on 16 vCPUs (Intel Xeon), summing to 2.1 min.", "r²SCAN+rVV10 single point, 4 runs (71 atoms, spin-polarised): from 33 s (2×2×2 k-mesh) to 3.7 min (3×3×3 k-mesh) on 16 vCPUs (Intel Xeon), summing to 6.0 min.", "r²SCAN+rVV10 single point, 2 runs (9 atoms): 5 s (64 k-points) and 8 s (216 k-points) on 4 vCPUs (AMD EPYC).", "Together these used 2.3 vCPU-hours.", "Its runs, timed or not, include those on the perfect crystal, but not any shared ones behind its element's energy."]}}